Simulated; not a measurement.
{"formula": "Rb2CdCl4", "space_group": "I4/mmm", "property": "Seebeck coefficient against doping and temperature", "of": {"carriers": "holes"}, "method": {"name": "Boltzmann equation at a constant relaxation time, on HSE06's bands with spin–orbit coupling, as our own script fitted them to its levels and r²SCAN's", "program": "The DFT code and BoltzTraP2 26.3.1", "known_error": "In our only tests with gaps over 1 eV in r²SCAN, on three oxides and TiCoSb, whose gaps reach 2.2 eV, it fell short of all 14 measured coefficients, typically by a third. Our checks add no k-points between the lines that a note describes, so a value can occasionally be off by several times what they show, above all where many bands cross near an edge, as in a supercell."}, "notes": ["Each mass is that of one parabolic band with as many holes and the same conductivity or Seebeck coefficient.", "While one sign of carrier conducts, the coefficient depends on how the relaxation time changes with energy, and not on its length. The second set of values has scattering in proportion to the density of states, which in doped crystals missed measurements by more, nearly always falling short, and sometimes had the wrong sign.", "Doping only moves the Fermi level in the static crystal's bands, which is crude at 10²¹ per cm³. Phonon drag and polarons are left out, and whether the crystal can be so doped or so heated isn't calculated.", "The remaining notes are on the crystal's structure and ground state.", "The gap of a halide in r²SCAN+rVV10 is typically 25 to 35% too narrow, by our tests."], "caution": "Some of these results are doubtful; see the notes after them.", "values": {"net_doping_per_cm3": [1e+18, 1e+19, 1e+20, 1e+21], "seebeck_coefficient_microvolt_per_K": {"300 K": [608, 412, 236, 136], "600 K": [755, 557, 362, 182], "900 K": [797, 599, 401, 205]}, "seebeck_coefficient_with_scattering_by_density_of_states_microvolt_per_K": {"300 K": [528, 330, 138, 19], "600 K": [656, 458, 264, 110], "900 K": [726, 528, 332, 153]}, "seebeck_coefficient_by_axis_microvolt_per_K": {"a": {"300 K": [605, 409, 233, 134], "600 K": [752, 554, 359, 179], "900 K": [794, 596, 398, 203]}, "c": {"300 K": [null, null, 435, 190], "600 K": [832, 633, 433, 224], "900 K": [848, 650, 451, 248]}}, "conductivity_over_relaxation_time_1e18_per_ohm_m_s": {"300 K": [0.024, 0.23, 2.1, 13], "600 K": [0.014, 0.14, 1.4, 12], "900 K": [0.011, 0.11, 1.1, 10]}, "conductivity_over_relaxation_time_by_axis_1e18_per_ohm_m_s": {"a": {"300 K": [0.035, 0.35, 3.1, 19], "600 K": [0.021, 0.21, 2.0, 17], "900 K": [0.016, 0.16, 1.6, 15]}, "c": {"300 K": [null, null, 0.1, 1.6], "600 K": [0.0016, 0.016, 0.16, 1.7], "900 K": [0.0017, 0.017, 0.17, 1.7]}}, "fermi_level_below_the_valence_band_top_eV": {"300 K": [-0.12, -0.06, 0.0, 0.09], "600 K": [-0.32, -0.2, -0.08, 0.05], "900 K": [-0.55, -0.37, -0.19, 0.01]}, "conductivity_mass_in_electron_masses": {"300 K": [1.2, 1.2, 1.4, 2.1], "600 K": [2.0, 2.0, 2.0, 2.3], "900 K": [2.5, 2.5, 2.5, 2.7]}, "seebeck_mass_in_electron_masses": {"300 K": [2.4, 2.5, 2.8, 5.3], "600 K": [3.8, 3.8, 3.9, 4.1], "900 K": [3.5, 3.5, 3.5, 3.4]}, "highest_power_factor_over_relaxation_time_1e10_W_per_m_K2_s": {"300 K": 25, "600 K": 40, "900 K": 44}, "doping_at_that_power_factor_per_cm3": {"300 K": 1e+21, "600 K": 1e+21, "900 K": 1e+21}, "seebeck_coefficient_at_that_power_factor_microvolt_per_K": {"300 K": 136, "600 K": 182, "900 K": 205}, "gap_of_these_bands_eV": 4.57}, "structure": {"cell": {"a": 5.17, "c": 16.116}, "sites": [["Rb", "4e", 0, 0, 0.3605], ["Cd", "2a", 0, 0, 0], ["Cl", "4c", 0, 0.5, 0], ["Cl", "4e", 0, 0, 0.1613]], "relaxed_in": "r²SCAN+rVV10", "starting_structure": "a calculated one from the Materials Project"}, "ground_state": {"method": "r²SCAN+rVV10", "program": "dft", "energy_above_hull_meV_per_atom": 16, "magnetic_order": "none"}, "notes_on_the_results": {"notes": ["The bands are r²SCAN's, corrected by a fit to HSE06's own levels at 47 k-points. Near the edges the fit misses a point that is left out of it by about 2 meV, on average.", "The bands have a gap of 4.57 eV, against a gap of 3.88 eV in r²SCAN with spin–orbit coupling.", "Within 0.3 eV of their top, the valence bands have maxima at the zone-boundary point k = (0.5, 0.5, 0.5) (one valley) and at the zone-boundary point k = (0.5, 0.5, 0) (one valley, 0.12 eV lower). Here k is in the reciprocal axes of the conventional cell. Valleys with a barrier of under 15 meV between them count as one. Where two bands cross, the interpolation can make the crossing look like a valley.", "The sums count the calculated bands' states within 1.2 eV of the band edges, with BoltzTraP2's limit on the Fermi function's argument (fd._FD_XMAX) set to 60. For the second set, our script finds the mean squared velocity at each energy in bins of 0.005 meV, on up to eight randomly shifted k-meshes.", "BoltzTraP2 interpolated the bands from 387 k-points that symmetry leaves distinct, and misses further points near the edges by about 1 meV. The crystal's lattice planes lie up to 8.1 Å apart, so each k-point near a band edge was put on a line of 16 across the zone, at right angles to those planes. As a check, the sums were repeated with lines of half as many, and with a Fourier series that is smoother from one line to the next, each time with other random shifts. That changes the given tables of Seebeck coefficients and conductivities by 5% or less, with a coefficient's size taken as at least 86 μV/K and at most 500. Any that it changes by over 5%, or doesn't give, is null, as is an axis's coefficient wherever its conductivity is. So is any mass or power factor that rests on one, or itself changes by over 10%, or whose best doping isn't settled.", "The values without an axis are for grains of all orientations side by side. It can conduct under 5% as well along c as it does at best, so the coefficient there is of little use.", "The highest power factor is sought among the dopings of 10¹⁷ to 10²¹ per cm³ that give the coefficient the carriers' own sign, and leave the Fermi level within 0.5 eV of the gap. At 300, 600 and 900 K it is still rising at one of those limits.", "The remaining notes are on the crystal's structure and ground state.", "Learned potentials relaxed some other structures of this formula and put them higher, and DFT didn't calculate them, so one may still be lower."]}, "run_times": {"this_property": ["r²SCAN single point, 2 runs (7 atoms): 6 s (75 k-points) and 11 s (200 k-points) on 4 vCPUs (AMD EPYC).", "r²SCAN single point with band energies, 2 runs (7 atoms, 75 k-points): 8 s (bands at 14 k-points) and 11 s (bands at 50 k-points) on 4 vCPUs (AMD EPYC).", "r²SCAN+SOC single point with band energies, 3 runs (7 atoms, 75 k-points): from 6 s (bands at 27 k-points) to 23 s (bands at 118 k-points) on 16 vCPUs (AMD EPYC), summing to 36 s.", "r²SCAN+SOC single point with band energies, 2 runs (7 atoms, 75 k-points): 35 s (bands at 6 k-points) and 40 s (bands at 8 k-points) on 4 vCPUs (Intel Xeon).", "Gaussian-process model of a hybrid's correction to the bands, 3 runs: 1 to 2 s each on 4 vCPUs (AMD EPYC), summing to 4 s.", "HSE06+SOC single point with band energies, 2 runs (7 atoms, 32 k-points, light settings): 65 s (bands at 22 k-points) and 65 s (bands at 17 k-points) on 16 vCPUs (AMD EPYC).", "r²SCAN+SOC single point with band energies, 2 runs (7 atoms, 75 k-points, bands at 125 k-points): 34 to 51 s each on 16 vCPUs (Intel Xeon).", "BoltzTraP2, band interpolation and Boltzmann transport, 3 runs (7 atoms, 8 bands): from 12 s (387 irreducible k-points) to 15 s (260 irreducible k-points) on 4 vCPUs (AMD EPYC), summing to 42 s.", "BoltzTraP2, band interpolation and search for valleys (7 atoms, 8 bands, 143 irreducible k-points): 3 s on 4 vCPUs (AMD EPYC).", "Together these used 78 vCPU-minutes."]}}